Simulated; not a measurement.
{"material": "amorphous Ta₅₈Ge₂₅Zn₉Al₈ oxide", "nominal_atomic_percent": {"Al": 2.53, "Ge": 7.91, "O": 68.35, "Ta": 18.35, "Zn": 2.85}, "how_its_cells_were_made": "The learned potential PET-MAD-S 1.6 cooled 6 melts of about 101 atoms (starting temperature 4000 to 4300 K) at 87 to 95 K/ps, with its pressure corrected to DFT's, to 45% of their starting temperature, and then to 300 K in a few ps. VASP, in r²SCAN+rVV10 without spin, then relaxed each glass's atoms and volume at 0 K. Springs kept the hot anions from pairing. So fast a quench leaves more disorder than a real glass has, and the composition may really crystallise or unmix.", "cell": "Number 6 of 6. One cell's values scatter about the glass's.", "atoms_in_the_cell": {"Al": 2, "Ge": 8, "O": 67, "Ta": 18, "Zn": 3}, "structure": {"method": "A learned potential's quench, last relaxed in r²SCAN+rVV10 by our DFT code.", "cubic_cell_side_angstrom": 10.926, "positions_angstrom": {"Al": [[0.38, 10.44, 5.92], [8.55, 1.48, 1.3]], "Ge": [[9.88, 8.21, 2.6], [5.14, 10.09, 1.16], [2.86, 8.41, 5.29], [6.02, 3.63, 2.33], [3.87, 3.71, 8.56], [4.04, 0.8, 8.59], [9.68, 1.27, 3.73], [5.49, 7.84, 6.41]], "O": [[9.84, 5.17, 3.77], [1.34, 0.71, 6.73], [3.0, 0.3, 2.83], [1.88, 7.01, 5.5], [9.93, 1.23, 0.2], [7.4, 0.18, 5.28], [8.09, 6.94, 10.3], [5.15, 6.28, 5.74], [4.64, 2.32, 9.36], [6.5, 8.67, 5.23], [2.71, 6.57, 1.09], [3.89, 5.56, 3.11], [2.0, 8.41, 2.67], [1.45, 0.36, 1.06], [10.49, 7.74, 4.19], [1.44, 4.86, 4.12], [0.61, 9.04, 7.05], [3.91, 8.92, 1.08], [6.35, 4.4, 3.87], [10.16, 7.03, 1.37], [7.24, 1.39, 8.3], [0.12, 10.47, 9.27], [9.59, 5.33, 8.91], [0.02, 0.15, 4.2], [7.91, 5.51, 1.64], [7.3, 1.27, 0.07], [7.44, 5.28, 6.7], [9.99, 2.43, 2.46], [10.31, 4.48, 0.74], [0.5, 3.12, 6.28], [4.09, 8.2, 4.06], [7.67, 2.96, 2.05], [6.69, 2.71, 5.99], [5.25, 4.19, 7.64], [1.08, 5.76, 10.19], [2.61, 7.86, 9.04], [5.0, 6.8, 10.28], [5.65, 4.48, 0.86], [5.73, 10.31, 2.83], [8.98, 3.04, 7.48], [3.89, 1.38, 6.95], [4.52, 0.72, 0.59], [5.29, 10.54, 8.83], [8.4, 0.4, 2.82], [4.54, 2.69, 2.6], [2.54, 0.21, 9.23], [0.22, 2.67, 9.15], [3.41, 4.72, 9.86], [2.26, 2.26, 4.37], [8.95, 7.68, 7.53], [9.62, 10.66, 6.74], [5.74, 7.14, 1.82], [2.15, 2.28, 10.73], [2.24, 3.38, 1.94], [6.95, 4.94, 9.52], [4.03, 3.79, 5.3], [10.65, 5.55, 6.6], [9.25, 2.16, 5.11], [8.22, 8.6, 3.0], [2.41, 3.59, 7.66], [6.33, 7.51, 7.91], [10.62, 9.67, 2.03], [3.96, 8.72, 6.65], [6.52, 9.64, 0.21], [8.38, 9.91, 9.1], [1.82, 9.77, 4.87], [10.57, 7.98, 9.58]], "Ta": [[3.93, 7.37, 2.36], [0.6, 1.06, 10.24], [2.25, 2.2, 6.22], [7.15, 9.84, 3.91], [3.11, 6.57, 10.2], [0.28, 6.1, 4.95], [9.23, 4.35, 2.24], [10.57, 3.85, 7.76], [5.8, 4.49, 5.72], [6.54, 6.12, 0.31], [7.79, 6.27, 8.22], [9.9, 9.21, 8.1], [1.41, 10.1, 2.84], [10.22, 6.43, 10.46], [3.01, 3.98, 3.62], [3.05, 1.6, 1.44], [6.96, 10.88, 9.72], [8.01, 1.56, 6.47]], "Zn": [[1.35, 4.06, 0.24], [6.63, 3.16, 8.9], [1.91, 9.48, 8.51]]}}, "density": {"method": "The volume that VASP's r²SCAN+rVV10 gave after the learned potential's quench.", "known_error": "It was 4% from the measured density (root mean square) in 45 oxide glasses and dense films.", "g_per_cm3": 6.57}, "thermal_conductivity": {"method": "Calculated by the harmonic theory of Allen and Feldman, in r²SCAN+rVV10 without spin, by our plane-wave PAW DFT code. That relaxed the cell's atoms again at its volume, to 0.003 eV/Å, and found its force constants by perturbation theory, at 500 eV and Γ. They were interpolated to 4×4×4 wavevectors, with the long-ranged forces of the Born charges. A mode's diffusivity sums its couplings to the others by the heat flux, and we gave that sum's delta function a Gaussian's standard deviation of 1.1 meV, which is four spacings of the lower half of the modes. The modes have Bose–Einstein statistics, and the structure is frozen at every temperature. Anharmonicity, the long free paths of sound waves, any electrons' heat and a film's interfaces are left out.", "known_error": "It usually reads low, and it failed its check on films. For about 55 bulk oxide glasses at room temperature, it gave a median 0.8 of the measured value, and 0.65 to 1.1 for eight in ten. About a quarter of those were measured as diffusivities, which we multiplied by our own heat capacities. For 19 oxide and nitride films the median was 0.8 too, but that range was 0.5 to 1.6, and it predicted the changes between one laboratory's films no better than assuming none. In–Zn and In–Ga–Zn oxides read 0.45 to 0.75, and no oxide of Hf or Zr could be checked. Other temperatures are nearly unchecked, and the cold values can be much lower still, as Si₃N₄'s was at 100 K.", "at_300_k_w_per_m_k": 0.679, "along_x_y_and_z_at_300_k_w_per_m_k": [0.703, 0.651, 0.683], "by_temperature_w_per_m_k": {"100 K": 0.362, "150 K": 0.486, "200 K": 0.571, "250 K": 0.633, "300 K": 0.679, "400 K": 0.74, "500 K": 0.776, "600 K": 0.798}}, "dielectric_response": {"method": "Perturbation theory in r²SCAN+rVV10 by our DFT code, on a shifted 2×2×2 mesh, with the ions' part from the harmonic modes at Γ. One soft mode can dominate that part in a cell.", "known_error": "These weren't themselves checked against measurements. In 356 oxide cells both constants were a median 2% above those of a method in VASP, whose static constant erred by about 25% against measured oxides. That one was 1.6 to 1.8 times too high for five of nine films with much La or Zr, and only 0.4 to 0.6 of the four highest measured constants, those of Nb₂O₅, SrTa₂O₆, LaLuO₃ and a bismuth borate.", "electronic_dielectric_constant": 3.91, "static_dielectric_constant": 15.5, "mean_born_charges_e": {"Al": 3.21, "Ge": 3.79, "O": -2.27, "Ta": 6.03, "Zn": 2.39}}, "run_times": ["r²SCAN+rVV10 relaxation, perturbation theory with a field and Allen–Feldman sums in our DFT code (98 atoms): 527 s on 16 vCPUs (AMD EPYC)."]}